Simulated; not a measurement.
{"formula": "BiRuF6", "space_group": "R-3", "property": "band gap", "method": {"name": "HSE06, without phonons or spin–orbit coupling", "program": "dft", "known_error": "In our one test on a magnet of a 4d or 5d metal HSE06's gap was about 2 eV wider than the measured one, and in 44 magnetic insulators of 3d metals it missed by 0.7 eV on average."}, "notes": ["Whether the gap is direct is judged in the zone of the magnetic cell, which is twice as large as the crystal's primitive cell and folds its bands.", "Spin–orbit coupling, which is left out, may narrow this gap.", "In our tests on 266 insulators with bismuth, it took 0.45 eV off the gap in the median, and up to 1.7.", "Excitations within a partly filled d shell can absorb light far below this gap.", "HSE06 with spin–orbit coupling isn't set up here for magnets.", "An atomic sphere holds only a third to three quarters of a 4d or 5d ion's spin.", "The remaining notes are on the crystal's structure and ground state.", "The ground state's two gaps alone don't show whether spin–orbit coupling has inverted the bands.", "The magnetic orders were compared without spin–orbit coupling, which is strong on Ru, and can change which is lowest.", "r²SCAN can choose the wrong magnetic order, or give one to a crystal that really has none."], "caution": "The crystal's structure or ground state is in some doubt; see the notes after the results.", "values": {"band_gap_eV": 2.65, "gap_type": "direct", "least_direct_gap_eV": 2.65, "band_gap_with_spin_orbit_eV": null, "sizes_of_the_largest_moments_within_atomic_spheres_μB": {"Ru": 0.67}}, "structure": {"cell": {"a": 5.303, "c": 14.885}, "sites": [["Bi", "3a", 0, 0, 0], ["Ru", "3b", 0, 0, 0.5], ["F", "18f", -0.0047, 0.3025, 0.5788]], "relaxed_in": "r²SCAN", "starting_structure": "a calculated one, made by putting other elements into a structure from the Materials Project or the Crystallography Open Database and relaxing it with the learned potential PET-OMat"}, "ground_state": {"method": "r²SCAN", "program": "dft", "energy_above_hull_meV_per_atom": 69, "band_gap_eV": 0.84, "band_gap_with_spin_orbit_eV": 0.11, "magnetic_order": "antiferromagnetic", "kind_of_order_is_decided_in_this_method": false}, "notes_on_the_results": {"notes": ["The remaining notes are on the crystal's structure and ground state.", "The magnetic order is undecided, since the lowest states are too close to rank with confidence.", "The gap depends on the order: in r²SCAN and on the same k-points, another state, with a net moment of 1.0 μB per formula unit, has a gap that is 0.15 eV narrower."]}, "run_times": {"this_property": ["HSE06 single point with band energies (16 atoms, 32 k-points, bands at 1 k-point, spin-polarised): 34 s on 16 vCPUs (AMD EPYC)."]}}